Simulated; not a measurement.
{"formula": "BaAg2", "space_group": "I4_1/amd", "property": "optical response and colour of a metal", "method": {"name": "r²SCAN", "program": "dft", "known_error": "In our tests on 21 metals, its reflectance near 633 nm missed the measured one by 4 percentage points in the median, but by 19 to 28 in copper, TiN and AuAl₂, and in an earlier test by 38 in VN."}, "notes": ["The spectrum is that of independent particles, without local fields or spin–orbit coupling. The free electrons' damping isn't calculated, but taken as 0.1 eV. The transitions between bands are smeared by 0.1 eV, and their lifetimes, which would smooth peaks and dips, are left out.", "A reflectance is a flat surface's at normal incidence, and the colour is that of its mirror reflection in daylight. They and ε are means over polarisations. The film is free-standing and has that mean ε, and the sunlight is AM1.5G. The sphere is far smaller than the wavelength, and a value for a range is a mean over photon energy.", "r²SCAN puts the filled d bands of Ag too high, so any transitions from them begin too low, in a true metal by some tenths of an eV.", "The lowest plasmon is taken as the first energy at which ε₁ rises through zero with an ε₂ under 2, or under 5 if that zero is sharp. The strongest peak of energy loss can lie far higher."], "caution": "The crystal's structure or ground state is in some doubt; see the notes after the results.", "values": {"unscreened_plasma_energy_of_free_electrons_eV": 3.59, "least_unscreened_plasma_energy_over_polarisations_eV": 3.09, "polarisation_of_plasmon_and_onset": "along c", "lowest_plasmon_eV": 7.22, "interband_onset_eV": null, "reflectance_percent": {"450 nm": 50, "550 nm": 68, "633 nm": 67, "650 nm": 66}, "permittivity_at_633_nm": {"ε1": -9.9, "ε2": 15}, "interband_ε2": {"0.5 eV": 38, "0.75 eV": 32, "1 eV": 21, "1.25 eV": 20, "1.5 eV": 22, "2 eV": 13, "3 eV": 4.3, "5 eV": 3.1}, "plasmonic_quality_−ε1/ε2_at_633_nm": 0.66, "colour_CIELAB": {"L*": 85, "a*": -4, "b*": 14, "C*": 15}, "sunlight_absorbed_by_an_opaque_piece_percent": 39, "daylight_through_a_10_nm_film_percent": 42, "width_of_hyperbolic_range_eV": 0.0, "absorption_of_a_small_sphere_in_water_um2_per_um3": {"400 to 700 nm": 41, "700 to 1350 nm": 6.0}, "mean_interband_ε2_from_800_to_2500_nm": 26}, "structure": {"origin_choice": 2, "cell": {"a": 4.617, "c": 17.044}, "sites": [["Ba", "4a", 0, 0.75, 0.125], ["Ag", "8e", 0, 0.25, 0.2941]], "relaxed_in": "r²SCAN", "starting_structure": "a calculated one from the Alexandria database"}, "ground_state": {"method": "r²SCAN", "program": "dft", "energy_above_hull_meV_per_atom": 19, "magnetic_order": "none"}, "notes_on_the_results": {"notes": ["The free electrons' plasma energy is 3.59 eV (3.1 across c and 4.4 along c). The plasmon is given for light polarised along c, where the crystal conducts best. That polarisation's ε₁ first rises through zero at 3.94 eV, but with an ε₂ of 2.3 that is too damped to count as a plasmon. With such a loss a zero counts only if its width is under a fifth of its energy, and this one's width is 1.75 eV. The lowest zero that is sharp, or has little loss, is the plasmon at 7.22 eV. By axis, the lowest plasmons are: 7.56 eV (a zero at 0.99 eV is too damped) across c and 7.22 eV (a zero at 3.94 eV is too damped) along c.", "Up to 8 eV, the mean ε₂ of the transitions between bands has a local peak of 4.4 at 5.6 eV. For light polarised along c, the ε₂ of the transitions between bands is already over 1 at 0.3 eV, the lowest energy that is looked at, so no onset is given. A clear window, in which it stays under 1 just above the plasmon, is looked for only where the plasmon lies under 5 eV.", "At 633 nm, depending on the polarisation, it reflects 64% across c and 73% along c, a contrast of 9 points.", "Between 0.5 and 5 eV, a small sphere of it in water absorbs with its most prominent peak at 3.08 eV, where its cross-section for each volume is 78 μm² per μm³ and ε is −2.6 + 2.8i for the polarisation that absorbs most. The sphere's plasmon needs ε₁ near −3.5 and a small ε₂.", "From 0.99 eV to 1.55 eV, ε₁ is negative for one polarisation and positive for another, and that is the widest of several such stretches. But to count as hyperbolic it has to be larger in size than ε₂ in both, and no such range is 0.05 eV wide. Within that stretch it comes nearest at 1.40 eV, where ε is 4.7 + 21i across c and −14 + 22i along c.", "The remaining notes are on the crystal's structure and ground state.", "The crystal lies 19 meV per atom above another structure of this formula, one from the Materials Project in space group P6/mmm.", "Another structure of this formula, a measured one (COD 2009180) in space group Imma, lies 12 meV per atom below the crystal."]}, "run_times": {"this_property": ["r²SCAN single point with independent-particle optics (6 atoms, 400 k-points, 200-point k-mesh for the optics, 109 bands, k·p interpolation between the k-points): 2.2 min on 4 vCPUs (Intel Xeon)."]}}